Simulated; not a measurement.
{"formula": "NbN", "space_group": "Fm-3m", "property": "dilute substitutional solute", "of": {"solute": "Se"}, "method": {"name": "r²SCAN supercell, relaxed in a fixed cell and corrected for its strain", "program": "dft", "known_error": "In pure non-magnetic metals, plain r²SCAN missed 22 measured heats of solution by 0.13 eV on average and up to 0.5, 32 changes of volume by 0.6 Å³ and up to 3.8, with transition metals' the worst, and 18 bindings with a vacancy by 0.07 eV and up to 0.2, and all three heats at saturation were 0.3 to 0.7 eV too high; no compound was checked."}, "notes": ["One atom of Se took the place of one of N or Nb in a supercell of 54 atoms that repeats every 9.4 Å, and the atoms were relaxed in the fixed cell. Each of two unlike sites was calculated.", "No site between the atoms was calculated. Each relaxation kept its starting symmetry, so a lower form with less would have been missed. Zero-point motion and the entropy of vibrations are left out.", "The remaining notes are on the crystal's structure and ground state.", "A real form can lie above another if it is made at high pressure or temperature. DFT can also misrank two forms, as r²SCAN puts rutile above anatase, and hcp Co above bcc."], "caution": "Some of these results are doubtful; see the notes after them.", "structure": {"cell": {"a": 4.411}, "sites": [["Nb", "4a", 0, 0, 0], ["N", "4b", 0.5, 0.5, 0.5]], "relaxed_in": "r²SCAN", "starting_structure": "a measured one from the Crystallography Open Database"}, "values": {"replaces": "N", "heat_of_solution_from_its_element_eV": 1.92, "chemical_potential_of_the_replaced_atom_for_that_heat_from_its_element_eV": -1.78, "heat_of_solution_at_saturation_eV": 3.21, "change_of_volume_Å3_per_solute_atom": 16.2, "strongest_binding_with_a_neighbouring_vacancy_that_is_not_rare_at_that_chemical_potential_eV": null}, "ground_state": {"method": "r²SCAN", "program": "dft", "energy_above_hull_meV_per_atom": 231, "magnetic_order": "none"}, "notes_on_the_results": {"notes": ["With a vacancy of N at 3.12 Å, a check fails. The crystal itself has a lower form, into which the defect lets it relax. With the atom put back, the supercell of 54 atoms relaxes to 26 meV per atom under the crystal, or 1.38 eV in all. There Nb has moved furthest, by 0.23 Å, and to within 0.1 Å the space group is Imm2. The electrons or holes that it frees crowd the bands of so small a supercell, which can make its energy far too high. So any figure below for the binding energy is only as calculated, and doesn't count as a value.", "Its heat of solution on N is 1.92 eV, counted from trigonal Se (space group P3_121). That is for the growth of the host that favours the solute most, with a chemical potential, counted from the element at 0 K, of −1.78 eV for N, in equilibrium with solid Nb₂N from the Materials Project. It would be 6.89 eV on Nb, in the growth that favours each. At saturation the heat on N is 3.21 eV, with chemical potentials, counted from the elements at 0 K, of −1.28 eV for Se and −1.78 eV for N, in equilibrium with solid Nb₂N from the Materials Project and solid Nb₃Se₄ from the Materials Project. The higher that is, the less dissolves. The host lies 128 meV per atom above its competing phases, which set the chemical potentials. Its own atoms' are on average that much higher, and one element's may be several times that, which would shift the heats.", "Relaxing moves the nearest atoms: 6 Nb by 0.32 Å outwards on average. By the cell's stress and the host's bulk modulus, each atom of Se would swell the crystal by 16.2 Å³, or 151% of a mean atom's volume. For the fixed cell's strain, 0.30 eV has been taken off its energy there. For so large a misfit, larger cells changed the heats by up to 0.2 eV in our tests. No moment was put on the solute.", "Its binding energy with a vacancy of N at 3.12 Å is −1.09 eV, so they repel. There the Se, which is on N, moves 0.09 Å away from the empty site. With other neighbours it is 0.34 eV for Nb at 2.21 Å. Each is counted from the solute and the vacancy in cells of their own, with every cell corrected for its strain. With the vacancy of Nb at 2.21 Å, the Se has gone 48% of the way to that site, and the pair might part more easily by leaving it there. A lone vacancy takes −1.14 eV on N and −0.74 eV on Nb, in the growth for which the heat of solution is given. A kind that takes over 0.3 eV more than the cheapest is rare, and its binding doesn't count.", "With a vacancy of Nb at 2.21 Å, a check fails. The crystal itself has a lower form, into which the defect lets it relax. With the atom put back, the supercell of 54 atoms relaxes to 21 meV per atom under the crystal, or 1.16 eV in all. There N has moved furthest, by 0.24 Å, and to within 0.1 Å the space group is I4mm. The electrons or holes that it frees crowd the bands of so small a supercell, which can make its energy far too high. That bears on no value, but does on any figure above for that site or pair.", "The remaining notes are on the crystal's structure and ground state.", "The crystal lies 231 meV per atom above another structure of this formula, one built by analogy with a form of TaN, in space group P-62m.", "Another structure of this formula, one from the Materials Project in space group P-6m2, lies 225 meV per atom below the crystal."]}, "run_times": {"this_property": ["Choice of a supercell: 3 s on 16 vCPUs (AMD EPYC).", "r²SCAN single point, 5 runs: from 5 s (2 atoms, 18×18×18 k-mesh) to 57 s (53 atoms, 6×6×6 k-mesh) on 4 vCPUs, summing to 1.8 min.", "r²SCAN single point, 12 runs: from 11 s (54 atoms, 3×3×3 k-mesh, spin-polarised) to 85 s (53 atoms, 6×6×6 k-mesh) on 16 vCPUs (AMD EPYC), summing to 7.4 min.", "r²SCAN relaxation in a fixed cell, 10 runs (3×3×3 k-mesh): from 13 s (54 atoms, 4 steps) to 78 s (53 atoms, 15 steps) on 16 vCPUs, summing to 5.1 min.", "r²SCAN relaxation in a fixed cell (53 atoms, 3×3×3 k-mesh, 8 steps): 3 s on one H100 GPU.", "r²SCAN relaxation in a fixed cell (54 atoms, 3×3×3 k-mesh, 4 steps): 23 s on 4 vCPUs (AMD EPYC 9R45).", "Together these used 3.5 vCPU-hours and 3 s of an H100.", "Its runs, timed or not, include those on the perfect crystal, but not any shared ones behind its elements' energies and its competing phases."]}}